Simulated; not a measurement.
{"molecule": "InMe2(PH3)", "what": "The cross section and rate for the ionisation of dimethyl(phosphine)indium by electrons, with its polarisability, in the gas", "formula": "C2H9InP", "ligands": {"Me": "methyl", "PH3": "phosphine"}, "about": "Each species is calculated as one molecule in vacuum, in its lowest form found. Molecules are chosen to fill series, and some have never been made.", "series": ["The ions of MMe2(PH3), in the gas", "The ions of In(PH3)X2, in the gas", "The ions of InMe2L (L neutral), in the gas", "The ions of InMeₙ(PH3), in the gas"], "method": {"structure": "The lowest form found of the neutral, a doublet, from starts that the learned potential OrbMol-v2 proposed. It was relaxed in ωB97X-D3(BJ), in PySCF.", "cross_section": "The binary-encounter-Bethe (BEB) model of Kim and Rudd (Phys. Rev. A 50, 3954), a formula with no fitted constant, on the binding and kinetic energies of Hartree–Fock orbitals from PySCF 2.15.1. Those are in def2-TZVP. The level with the largest share (99%) of the orbital that ωB97X-D3(BJ)'s ion lacks is moved to ωB97M-V's vertical ionisation energy, as is any that lies above that, and the others keep Hartree–Fock's energies, which are often too deep. The rates depend strongly on those levels, so they're rougher than the peak. It's the total over all the ions that a collision gives, but leaves out excitation followed by autoionisation. Orbitals of like energies are listed together. Atoms beyond Ne have that basis uncontracted, and SBKJC core potentials, after Huo and Kim (Chem. Phys. Lett. 319, 576). Ionisation from those cores is left out.", "on_G₀W₀'s_levels": "The same sum, on ωB97X-D3(BJ)'s orbitals in that basis, with their binding energies from PySCF's G₀W₀ (density-fitted, by analytic continuation), and with no level moved. Each estimates a band of the photoelectron spectrum, without spin–orbit coupling, though beyond about 20 eV a real band often breaks up into satellites. Levels that DFT puts deeper than 40 eV only keep DFT's energies, and are marked so. A level's make-up is Löwdin's, in the free atoms' orbitals. Each spin has levels of its own, which only roughly stand for the ion's multiplets.", "dipole_and_polarisability": "ωB97M-V without its VV10 term, in PySCF, with all electrons in x2c-TZVPPall and diffuse functions. The polarisability is the electronic part alone, from the dipole in small static fields."}, "checks_against_measurements": ["On 13 measured peak cross sections of main-group molecules (etchants, CO2 and halides of Si, Ga, Ge and Sn), BEB on Hartree–Fock's levels is off by a mean of 1.54 Å² (20.6%), and it misses the limits that were set beforehand (20% in values, 50% in their differences, and 85% of those with the right sign). Its mean signed error is -9.8%, and its largest is 3.71 Å². Its differences between related molecules are 38% off, and 10 of the 11 that are clearly not zero have the right sign. On those 13, BEB on G₀W₀'s levels is off by 22.7%, and misses the limits too. On 7 more (alcohols, oxides of nitrogen and C2H2), which are too few to judge, the two are off by 12.5% and 20.6%, or 16.1% and 19.5% with a rough value for SiMe4.", "The rates, and the cross sections away from the peak, aren't checked.", "On 240 measured photoelectron bands up to 20 eV, of 50 small closed-shell molecules with no metal (matched in order), G₀W₀ is off by a mean of 0.24 eV (1.6%) and at most 1.0 eV, which passes the limit of 3% that was set beforehand. On 58 measured first bands of closed shells, many with heavy atoms, G₀W₀ is off by a mean of 0.15 eV (1.3%) and at most 0.5 eV, which passes the limit of 3% that was set beforehand. Radicals' aren't checked.", "On 16 measured polarisabilities (of hydrides, halides, three metallocenes and OsO4), ωB97M-V is off by a mean of 0.31 Å³ (3.6%), which passes the limit of 6% that was set beforehand, as do its trends. It had no case like this one, so this counts as unchecked."], "vertical_ionisation_energy_eV": {"ωB97M-V": 6.13, "PBE0-D3(BJ)": 6.12, "r²SCAN-D4": 6.18, "B2GP-PLYP-D3(BJ)": 6.08, "CCSD(T)": 6.13}, "Hartree–Fock_orbitals_[binding_eV,kinetic_eV,electrons]": [[6.5, 18.7, 1, "moved to the ionisation energy"], [9.0, 30.0, 1], [9.6, 30.7, 1], [10.5, 23.9, 1], [10.9, 23.0, 1], [13.3, 19.1, 1], [14.0, 21.0, 1], [14.1, 25.2, 6], [14.3, 25.0, 1], [14.4, 21.6, 1], [15.5, 16.7, 4], [23.8, 41.6, 2], [24.0, 35.6, 2], [24.5, 14.2, 1], [24.5, 16.8, 1], [26.8, 118.2, 10], [96.1, 89.6, 6], [143.4, 59.7, 2], [304.4, 436.0, 4]], "BEB_cross_section_Å²": {"8 eV": 0.559, "10 eV": 1.19, "12 eV": 2.09, "15 eV": 3.64, "20 eV": 7.18, "30 eV": 11.7, "50 eV": 15.1, "70 eV": 15.6, "100 eV": 14.9, "200 eV": 11.6, "500 eV": 6.77, "1000 eV": 4.12}, "its_peak": {"eV": 66, "Å²": 15.6}, "BEB_rate_coefficient_for_Maxwellian_electrons_m³_per_s": {"kT = 2 eV": {"value": 1.5e-15, "with_the_methods'_highest_and_lowest_ionisation_energies": [1.5e-15, 1.6e-15]}, "kT = 3 eV": {"value": 6.9e-15, "with_the_methods'_highest_and_lowest_ionisation_energies": [6.8e-15, 7.1e-15]}, "kT = 5 eV": {"value": 3.1e-14, "with_the_methods'_highest_and_lowest_ionisation_energies": [3e-14, 3.1e-14]}, "kT = 10 eV": {"value": 1.3e-13, "with_the_methods'_highest_and_lowest_ionisation_energies": [1.3e-13, 1.3e-13]}}, "on_G₀W₀'s_levels": {"G₀W₀_levels_[binding_eV,kinetic_eV,electrons,make-up]": [[6.2, 20.9, 1, "45% In 5p, 22% In 5s"], [8.6, 31.1, 1, "76% C 2p"], [9.0, 31.9, 1, "77% C 2p"], [10.1, 24.0, 1, "35% P 3p, 31% C 2p"], [10.4, 23.6, 1, "40% P 3p, 27% C 2p"], [12.7, 22.8, 1, "42% C 2p, 22% H 1s"], [13.2, 26.0, 7, "57% C 2p, 38% H 1s"], [13.3, 18.9, 1, "30% C 2p, 28% P 3p"], [13.3, 21.0, 1, "41% C 2p, 23% H 1s"], [14.7, 16.7, 4, "50% H 1s, 46% P 3p"], [21.0, 46.6, 4, "42% C 2s, 36% H 1s"], [21.8, 20.1, 1, "50% P 3s, 34% H 1s"], [21.8, 22.7, 1, "49% P 3s, 33% H 1s"], [23.1, 113.4, 9, "92% In 4d"], [23.3, 105.2, 1, "86% In 4d"], [83.9, 89.9, 6, "100% In 4p", "DFT's"], [127.1, 60.5, 2, "99% In 4s", "DFT's"], [278.5, 435.6, 4, "99% C 1s", "DFT's"]], "BEB_cross_section_Å²": {"8 eV": 0.474, "10 eV": 1.17, "12 eV": 2.16, "15 eV": 4.18, "20 eV": 8.06, "30 eV": 13.1, "50 eV": 16.8, "70 eV": 17.2, "100 eV": 16.3, "200 eV": 12.7, "500 eV": 7.41, "1000 eV": 4.5}, "its_peak": {"eV": 66, "Å²": 17.2}, "BEB_rate_coefficient_for_Maxwellian_electrons_m³_per_s": {"kT = 2 eV": 1.5e-15, "kT = 3 eV": 7.3e-15, "kT = 5 eV": 3.4e-14, "kT = 10 eV": 1.4e-13}, "agreement": "Its first level, at 6.24 eV, is 2% above ωB97M-V's vertical ionisation energy. Its peak is 10% above that on Hartree–Fock's levels, and its rate at kT = 3 eV is 5% above theirs."}, "in_ωB97M-V": {"dipole_moment_D": 2.94, "mean_polarisability_Å³": 16.9}, "atoms_in_ωB97X-D3(BJ)_Å": "In 0.000 0.000 0.000; C 0.922 -0.823 -1.800; H 1.953 -0.460 -1.927; H 0.955 -1.922 -1.734; H 0.337 -0.551 -2.693; C -2.174 0.162 0.120; H -2.481 0.951 0.824; H -2.601 0.384 -0.871; H -2.601 -0.790 0.472; P 0.478 2.675 -0.601; H 0.099 3.587 0.406; H 0.034 3.437 -1.709; H 1.841 3.034 -0.673", "run_times": ["ωB97X-D3(BJ) relaxations of a neutral species, with its vibrations, and its single points in four functionals and with spin–orbit coupling, and its ions at that structure, its Hartree–Fock orbitals and its dipole in small fields, in PySCF (13 atoms): 779 s on 4 vCPUs (AMD EPYC).", "ωB97X-D3(BJ) single points of a neutral and its cation, with the neutral's Hartree–Fock orbitals and G0W0 levels, in PySCF (13 atoms): 103 s on 4 vCPUs (Intel Xeon)."]}